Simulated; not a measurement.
{"formula": "LaBi2O4Te", "space_group": "P4/mmm", "property": "Bader charges", "method": {"name": "r²SCAN, with Bader's analysis of the density", "program": "our DFT code", "known_error": "In our tests on over 100 crystals, our DFT code's and VASP's mean charges of an element differed by 0.01 e in the median, and by about 0.3 e at most, in perchlorates, where our DFT code's match a calculation with all the electrons."}, "notes": ["A Bader charge is not an oxidation state: in a salt it's usually smaller, and in an alloy it also counts how the atoms share the space.", "Our own script averages the atoms' charges, and gives any maximum of the density on a bond between two like atoms of a non-metal or metalloid to those atoms.", "Electrons between the atoms, as in an electride, count as an atom's unless the density has a maximum there.", "The values leave out spin–orbit coupling."], "values": {"mean_charges_e": {"La": 2.18, "Bi": 1.78, "O": -1.3, "Te": -0.56}, "mean_basin_volumes_Å3": {"La": 17.5, "Bi": 21.7, "O": 13.9, "Te": 44.2}}, "structure": {"cell": {"a": 3.946, "c": 10.306}, "sites": [["La", "1a", 0, 0, 0], ["Bi", "2h", 0.5, 0.5, 0.2517], ["O", "4i", 0, 0.5, 0.1479], ["Te", "1b", 0, 0, 0.5]], "relaxed_in": "r²SCAN", "starting_structure": "a calculated one from the Alexandria database"}, "ground_state": {"method": "r²SCAN", "program": "our DFT code", "energy_above_hull_meV_per_atom": 37, "magnetic_order": "none"}, "run_times": {"this_property": ["Our DFT code, r²SCAN single point with Bader charges (8 atoms, 588 k-points): 15 s on 4 vCPUs (AMD EPYC)."]}}